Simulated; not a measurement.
{"formula": "BiCuO2", "space_group": "P2_1/m", "property": "point defect", "of": {"defect": "F on O's site", "site": ["O", "2e", 0.1248, 0.25, 0.6964]}, "method": {"name": "HSE06 supercell at one k-point, with the atoms held where r²SCAN+rVV10 left them after a search in PBEsol, and corrected for its size", "program": "VASP 6.6.1, with our DFT code for the band gap and the permittivities, and pydefect 0.10.1 for the correction"}, "notes": ["Charges from +1 to −1 were calculated, in a supercell of 64 atoms whose images lie 9.7 Å apart. There, at one mean-value k-point, away from Γ, VASP relaxed eleven defect structures with PBEsol, and then, with r²SCAN+rVV10, the best at each charge that the defect held. A relaxation stops, often at its first step in the second functional, once it is predicted to gain under 4 meV more in the first or 8 meV in the second, and that gain is counted. One that runs out of steps may have up to 50 meV left. The size correction (after Kumagai and Oba) uses a static permittivity of 7 to 37 by axis. Of two sites it is on the one that is lowest at a charge of +1, by 0.03 eV in PBEsol. Its other charges were started only there, and on another site its levels may differ.", "The remaining notes are on the crystal's structure and ground state.", "r²SCAN binds monovalent Cu in oxides too weakly against divalent Cu and the metal, by about 0.1 eV for each Cu atom in our test against measurement. So it makes Cu₂O unstable against CuO and Cu, though the real one is stable.", "r²SCAN+rVV10 puts Cu's and Ag's filled d levels too high, so such a compound's gap is typically 0.8 to 1.5 eV too narrow, and can close."], "caution": "Some of these results are doubtful; see the notes after them.", "values": {"host_band_gap_eV": 1.83, "stable_charges": [1, -1], "transition_levels": [{"charges": "+1/-1", "above_valence_band_eV": 1.64, "below_conduction_band_eV": 0.19}]}, "structure": {"cell": {"a": 6.019, "b": 3.559, "c": 6.624, "beta": 117.71}, "sites": [["Bi", "2e", 0.0864, 0.25, 0.2723], ["Cu", "2e", 0.4667, 0.25, 0.8393], ["O", "2e", 0.1248, 0.25, 0.6964], ["O", "2e", 0.7994, 0.25, 0.9205]], "relaxed_in": "r²SCAN+rVV10", "starting_structure": "a calculated one from the Materials Project"}, "ground_state": {"method": "r²SCAN+rVV10", "program": "our DFT code", "energy_above_hull_meV_per_atom": 63, "magnetic_order": "none"}, "notes_on_the_results": {"notes": ["VASP then ran HSE06 on three of the defect's structures and on the perfect cell, with the atoms held. Those are the states that were stable in r²SCAN or might become so, and the hybrid hasn't tested any other charge. The valence-band top is the perfect cell's highest level, moved by r²SCAN's step from its k-point to the true top, and the gap of 1.8 eV is HSE06's by our DFT code. These values leave out spin–orbit coupling, which narrows the ground state's gap by 0.07 eV.", "As the Fermi level rises through the gap, the defect's charge goes from +1 to −1. (+1/−1) lies 1.64 eV above the valence-band top and 0.19 eV below the conduction-band bottom. It takes more than one electron at once (negative U), and there the charge 0 lies 0.18 eV higher by a hydrogen-like estimate.", "Counting from the valence-band top, the study from r²SCAN+rVV10's energies, in the same gap, has (+1/−1) at 1.63 eV.", "At a charge of +1, it has 1 Cu at 1.87 Å and 1 Bi at 2.45 Å, where O had 1 Cu at 1.82 Å and 2 Bi at 2.25 Å (of which 1 Bi is now 2.45 Å away). At a charge of −1, it has 3 Cu at 2.52 to 2.97 Å, 3 Bi at 2.54 to 2.65 Å and 5 O at 2.79 to 3.01 Å, where O had 1 Cu at 1.82 Å, 3 Bi at 2.25 to 2.71 Å and 1 O at 2.92 Å (of which 2 Bi are now 3.56 to 4.89 Å away), and lies 3.0 Å off the site.", "At a charge of −1 the extra electrons spread widely from each of the search's usual starting structures that settled in PBEsol, whose conduction band lies too low. So three distorted starting structures were relaxed again at a k-point where that band lies 0.46 eV higher. The lowest structure that kept those electrons localised was relaxed in r²SCAN+rVV10 at the usual k-point, and kept them there too.", "At a charge of −1 it has moved so far that it is really an interstitial beside a vacancy. Only the nearest neighbours are listed, so longer bonds may be left out.", "The remaining notes are on the crystal's structure and ground state.", "Learned potentials relaxed some other structures of this formula and put them higher, and DFT didn't calculate them, so one may still be lower."], "on_the_method": {"known_error": "Twenty donors' levels were 0.13 eV from measured ones on average, but the eight deeper than 0.1 eV were 0.3 off and the worst 1.2."}}, "run_times": {"this_property": ["Our DFT code, r²SCAN single point, 2 runs (8 atoms): 7 s (80 k-points) and 12 s (288 k-points) on 4 vCPUs (AMD EPYC).", "Our DFT code, r²SCAN single point with band energies, 3 runs (8 atoms, 80 k-points): from 9 s (bands at 42 k-points) to 17 s (bands at 153 k-points) on 4 vCPUs (AMD EPYC), summing to 35 s.", "Our DFT code, HSE06 single point with band energies (8 atoms, 128 k-points, bands at 2 k-points): 60 s on 16 vCPUs (AMD EPYC).", "Our DFT code, r²SCAN single point with band energies (8 atoms, 150 k-points, bands at 4 k-points): 9 s on 4 vCPUs (AMD EPYC).", "Our DFT code, r²SCAN DFPT Γ-point phonons, permittivity and Born charges with their ground state (8 atoms, 180 k-points, further k-points of its own for the field's response): 44 s on 16 vCPUs (AMD EPYC).", "pydefect, finite-size charge corrections, 13 runs: 2 to 3 s each on 4 vCPUs, summing to 29 s.", "Its runs, timed or not, include those on the perfect crystal, and the semilocal search for the defect's structures."]}}